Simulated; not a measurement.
{"formula": "MnNb4Te8", "space_group": "P6_3/mmc", "property": "relaxed structure and formation energy", "method": {"name": "r²SCAN+rVV10", "program": "dft"}, "notes": ["A learned potential took the relaxation's first steps, and DFT finished it. No distortion of lower symmetry was looked for, except any that an order of spins or orbitals brings, so the crystal may be unstable against one.", "The values with spin–orbit coupling rest on a further run, with no atom moved and the spins started along c. All the others leave it out.", "The hull is built from a list of measured and predicted phases of these elements, in the same method. Most of those were relaxed by a learned potential and then loosely by DFT, which in a few left the potential's cell as it was.", "In our tests the cohesive energies of 22 transition metals missed by 0.4 eV per atom on average, and a compound carries its elements' errors in proportion.", "The states at the Fermi level are averaged over about 0.1 eV.", "A label such as Nb1 counts that element's sites, in the structure's order.", "The formation energy is relative to antiferromagnetic δ-Mn (lower in r²SCAN+rVV10 than its usual form), bcc Nb and trigonal Te.", "Our list of phases has no other structure of this formula, so none was compared.", "r²SCAN+rVV10 can give a metal moments that are too large, or that the real one lacks, and can choose the wrong order."], "values": {"formation_energy_eV_per_atom": -0.569, "energy_above_hull_meV_per_atom": 0, "cohesive_energy_eV_per_atom": 4.46, "band_gap_eV": 0.0, "states_at_fermi_level_per_eV_per_atom": 0.28, "unenhanced_sommerfeld_coefficient_mJ_per_K2_per_mol_of_atoms": 0.66, "density_g_per_cm3": 7.21, "volume_Å3_per_atom": 25.65, "magnetic_order": "antiferromagnetic", "kind_of_order_is_decided_in_this_method": true, "net_moment_μB_per_formula_unit": 0.0, "formation_energy_with_spin_orbit_eV_per_atom": -0.563, "band_gap_with_spin_orbit_eV": 0.0, "states_at_fermi_level_with_spin_orbit_per_eV_per_atom": 0.28, "dimensions_of_bonding": 3, "is_polar": false, "nearest_neighbours_Å": {"Nb–Te": 2.77, "Mn–Te": 2.79}, "neighbours": {"Mn": "6 Te at 2.79 Å [MnTe₆ octahedron, angles 86 to 94°]", "Nb1": "6 Te at 2.81 Å [NbTe₆ trigonal prism]", "Nb2": "6 Te (2 at 2.77 and 4 at 2.84 Å) and 2 Nb at 3.40 Å [NbTe₆ trigonal prism]", "Te1": "3 Nb at 2.77 Å", "Te2": "1 Mn at 2.79 Å and 3 Nb (1 at 2.81 and 2 at 2.84 Å)"}, "shortest_distances_of_other_pairs_Å": {"Mn–Nb": 3.46}, "lowest_mixture_of_other_formulas": [{"formula": "MnNb3Te6", "space_group": "P6_322", "share_of_atoms": 0.769, "formation_energy_eV_per_atom": -0.558, "structure_is_by_analogy": true}, {"formula": "NbTe2", "space_group": "C2/m", "share_of_atoms": 0.231, "formation_energy_eV_per_atom": -0.547, "structure_is_from": "the Materials Project"}], "energy_above_that_mixture_meV_per_atom": -14}, "structure": {"cell": {"a": 7.454, "c": 13.857}, "sites": [["Mn", "2a", 0, 0, 0], ["Nb", "2b", 0, 0, 0.25], ["Nb", "6h", 0.4853, 0.9706, 0.25], ["Te", "4f", "1/3", "2/3", 0.1093], ["Te", "12k", 0.1701, 0.3402, 0.6238]], "relaxed_in": "r²SCAN+rVV10", "before_relaxation": {"source": "a guess, made by putting other elements into another crystal's structure, and relaxing or resizing it with learned potentials", "space_group": "P6_3/mmc", "cell": {"a": 7.488, "c": 14.014}, "sites": [["Mn", "2a", 0, 0, 0], ["Nb", "2b", 0, 0, 0.25], ["Nb", "6h", 0.4867, 0.9734, 0.25], ["Te", "4f", "1/3", "2/3", 0.1119], ["Te", "12k", 0.1701, 0.3402, 0.6249]]}}, "notes_on_the_results": {"notes": ["Through its 6 Te, Mn shares faces with 2 Nb, and corners with 12 Nb. Through its 6 Te, Nb1 shares faces with 2 Mn, and edges with 6 Nb. Through its 6 Te, Nb2 shares edges with 6 Nb, and corners with 4 Mn.", "The relaxed crystal is itself among the listed phases, one built by analogy with a form of MnNb₄Se₈.", "It has no gap, as the valence and conduction bands overlap, by at least 0.21 eV.", "With spin–orbit coupling it has no gap, as the valence and conduction bands overlap by at least 0.18 eV. Without it there is none, as they overlap by at least 0.21 eV. The two overlaps come from different k-points, so a change in them needn't all be the coupling's."], "on_the_method": {"known_error": "On compounds with a large volume per atom in our tests, it missed measured formation enthalpies by 0.06 eV per atom and volumes by 1.7% on average. Its competing phases and elements may have used any of our builds. Put on one zero, their energies agreed within 0.13 meV per atom in nine of ten, but about one magnetic run in fifty ended in another state."}}, "run_times": {"relaxation_and_ground_state": ["The learned potential PET-OMat, first guess at the structure, which DFT may not use (26 atoms): 8 s on 4 vCPUs (AMD EPYC).", "r²SCAN+rVV10 single point (26 atoms, 18 k-points, spin-polarised): 25 s on 4 vCPUs (AMD EPYC).", "r²SCAN+rVV10 single point, 19 runs (spin-polarised): from 11 s (26 atoms, 81 k-points, light settings) to 93 s (52 atoms, 72 k-points, light settings) on 16 vCPUs, summing to 11 min.", "r²SCAN+rVV10 relaxation, 4 runs (26 atoms, 75 k-points, spin-polarised): from 36 s (6 steps) to 2.9 min (8 steps) on 16 vCPUs, summing to 6.0 min.", "r²SCAN+rVV10 single point with band energies, 3 runs (26 atoms, 196 k-points, spin-polarised): from 80 s (bands at 25 k-points) to 2.2 min (bands at 76 k-points) on 16 vCPUs (Intel Xeon), summing to 5.0 min.", "r²SCAN+rVV10 single point with density of states (26 atoms, 48 k-points, 384-point k-mesh for the density of states, spin-polarised): 46 s on 16 vCPUs (Intel Xeon).", "r²SCAN+rVV10+SOC single point with density of states (26 atoms, 48 k-points, 384-point k-mesh for the density of states): 66 s on 16 vCPUs (AMD EPYC).", "r²SCAN+rVV10+SOC single point with band energies (26 atoms, 48 k-points, bands at 14 k-points): 1.7 min on 16 vCPUs (Intel Xeon).", "Together these used 6.7 vCPU-hours."]}}